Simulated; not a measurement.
{"molecule": "SnCl(NH2)2", "what": "The cross section and rate for the ionisation of diamidochlorotin by electrons, with its polarisability, in the gas", "formula": "H4ClN2Sn", "ligands": {"NH2": "amido"}, "about": "Each species is calculated as one molecule in vacuum, in its lowest form found. Molecules are chosen to fill series, and some have never been made.", "series": ["The ions of MCl(NH2)2, in the gas", "The ions of Sn(NH2)2X, in the gas", "The ions of SnClX2, in the gas", "The ions of SnClₙ(NH2)2, in the gas", "The ions of SnCl₃₋ₙ(NH2)ₙ, in the gas", "The ions of SnCl(NH2)ₙ, in the gas"], "method": {"structure": "The lowest form found of the neutral, a doublet, from starts that the learned potential OrbMol-v2 proposed. It was relaxed in ωB97X-D3(BJ), in PySCF.", "cross_section": "The binary-encounter-Bethe (BEB) model of Kim and Rudd (Phys. Rev. A 50, 3954), a formula with no fitted constant, on the binding and kinetic energies of Hartree–Fock orbitals from PySCF 2.15.1. Those are in def2-TZVP. The level with the largest share (94%) of the orbital that ωB97X-D3(BJ)'s ion lacks is moved to ωB97M-V's vertical ionisation energy, as is any that lies above that, and the others keep Hartree–Fock's energies, which are often too deep. The rates depend strongly on those levels, so they're rougher than the peak. It's the total over all the ions that a collision gives, but leaves out excitation followed by autoionisation. Orbitals of like energies are listed together. Atoms beyond Ne have that basis uncontracted, and SBKJC core potentials, after Huo and Kim (Chem. Phys. Lett. 319, 576). Ionisation from those cores is left out.", "on_G₀W₀'s_levels": "The same sum, on ωB97X-D3(BJ)'s orbitals in that basis, with their binding energies from PySCF's G₀W₀ (density-fitted, by analytic continuation), and with no level moved. Each estimates a band of the photoelectron spectrum, without spin–orbit coupling, though beyond about 20 eV a real band often breaks up into satellites. Levels that DFT puts deeper than 40 eV only keep DFT's energies, and are marked so. A level's make-up is Löwdin's, in the free atoms' orbitals. Each spin has levels of its own, which only roughly stand for the ion's multiplets.", "dipole_and_polarisability": "ωB97M-V without its VV10 term, in PySCF, with all electrons in x2c-TZVPPall and diffuse functions. The polarisability is the electronic part alone, from the dipole in small static fields."}, "checks_against_measurements": ["On 13 measured peak cross sections of main-group molecules (etchants, CO2 and halides of Si, Ga, Ge and Sn), BEB on Hartree–Fock's levels is off by a mean of 1.54 Å² (20.6%), and it misses the limits that were set beforehand (20% in values, 50% in their differences, and 85% of those with the right sign). Its mean signed error is -9.8%, and its largest is 3.71 Å². Its differences between related molecules are 38% off, and 10 of the 11 that are clearly not zero have the right sign. On those 13, BEB on G₀W₀'s levels is off by 22.7%, and misses the limits too. On 7 more (alcohols, oxides of nitrogen and C2H2), which are too few to judge, the two are off by 12.5% and 20.6%, or 16.1% and 19.5% with a rough value for SiMe4.", "The rates, and the cross sections away from the peak, aren't checked.", "On 240 measured photoelectron bands up to 20 eV, of 50 small closed-shell molecules with no metal (matched in order), G₀W₀ is off by a mean of 0.24 eV (1.6%) and at most 1.0 eV, which passes the limit of 3% that was set beforehand. On 58 measured first bands of closed shells, many with heavy atoms, G₀W₀ is off by a mean of 0.15 eV (1.3%) and at most 0.5 eV, which passes the limit of 3% that was set beforehand. Radicals' aren't checked.", "On 16 measured polarisabilities (of hydrides, halides, three metallocenes and OsO4), ωB97M-V is off by a mean of 0.31 Å³ (3.6%), which passes the limit of 6% that was set beforehand, as do its trends. It had no case like this one, so this counts as unchecked."], "vertical_ionisation_energy_eV": {"ωB97M-V": 8.2, "PBE0-D3(BJ)": 8.1, "r²SCAN-D4": 8.03, "B2GP-PLYP-D3(BJ)": 8.05, "CCSD(T)": 8.02}, "Hartree–Fock_orbitals_[binding_eV,kinetic_eV,electrons]": [[9.1, 24.9, 1, "moved to the ionisation energy"], [10.4, 35.5, 1], [11.1, 32.8, 1], [11.8, 36.5, 1], [12.1, 23.5, 2], [12.1, 28.0, 2], [12.8, 29.1, 1], [13.3, 26.4, 1], [13.9, 27.0, 1], [13.9, 36.6, 1], [14.5, 37.2, 1], [17.2, 27.0, 1], [17.6, 33.9, 4], [18.1, 23.2, 1], [28.6, 15.1, 2], [30.2, 47.0, 2], [30.9, 48.8, 2], [423.2, 602.0, 4]], "BEB_cross_section_Å²": {"10 eV": 0.226, "12 eV": 0.605, "15 eV": 2.1, "20 eV": 4.81, "30 eV": 8.5, "50 eV": 11.4, "70 eV": 11.9, "100 eV": 11.4, "200 eV": 8.91, "500 eV": 5.14, "1000 eV": 3.09}, "its_peak": {"eV": 70, "Å²": 11.9}, "BEB_rate_coefficient_for_Maxwellian_electrons_m³_per_s": {"kT = 2 eV": {"value": 4e-16, "with_the_methods'_highest_and_lowest_ionisation_energies": [4e-16, 4.4e-16]}, "kT = 3 eV": {"value": 2.9e-15, "with_the_methods'_highest_and_lowest_ionisation_energies": [2.9e-15, 3e-15]}, "kT = 5 eV": {"value": 1.8e-14, "with_the_methods'_highest_and_lowest_ionisation_energies": [1.8e-14, 1.8e-14]}, "kT = 10 eV": {"value": 8.7e-14, "with_the_methods'_highest_and_lowest_ionisation_energies": [8.7e-14, 8.8e-14]}}, "on_G₀W₀'s_levels": {"G₀W₀_levels_[binding_eV,kinetic_eV,electrons,make-up]": [[8.3, 28.5, 1, "39% N 2p, 24% Sn 5s"], [9.8, 38.6, 1, "86% N 2p"], [10.4, 33.3, 1, "60% N 2p, 23% Cl 3p"], [10.5, 41.0, 1, "86% N 2p"], [11.0, 30.3, 1, "59% Cl 3p, 33% N 2p"], [11.4, 22.5, 1, "82% Cl 3p"], [11.4, 25.5, 2, "86% Cl 3p"], [11.7, 25.2, 1, "49% Cl 3p, 29% N 2p"], [12.6, 26.8, 1, "57% Cl 3p, 23% N 2p"], [12.9, 27.3, 1, "52% Cl 3p, 26% N 2p"], [13.0, 37.0, 1, "69% N 2p"], [13.3, 37.5, 1, "72% N 2p"], [16.4, 23.3, 2, "45% N 2p, 32% Sn 5s"], [16.5, 35.0, 4, "63% N 2p, 31% H 1s"], [24.2, 15.7, 2, "86% Cl 3s"], [26.3, 48.7, 3, "61% N 2s, 28% H 1s"], [26.7, 47.0, 1, "59% N 2s, 27% H 1s"], [392.0, 601.5, 4, "100% N 1s", "DFT's"]], "BEB_cross_section_Å²": {"10 eV": 0.199, "12 eV": 0.88, "15 eV": 2.77, "20 eV": 5.87, "30 eV": 9.95, "50 eV": 13.0, "70 eV": 13.4, "100 eV": 12.8, "200 eV": 9.85, "500 eV": 5.64, "1000 eV": 3.38}, "its_peak": {"eV": 67, "Å²": 13.4}, "BEB_rate_coefficient_for_Maxwellian_electrons_m³_per_s": {"kT = 2 eV": 5e-16, "kT = 3 eV": 3.6e-15, "kT = 5 eV": 2.2e-14, "kT = 10 eV": 1e-13}, "agreement": "Its first level, at 8.35 eV, is 2% above ωB97M-V's vertical ionisation energy. Its peak is 13% above that on Hartree–Fock's levels, and its rate at kT = 3 eV is 25% above theirs."}, "in_ωB97M-V": {"dipole_moment_D": 3.62, "mean_polarisability_Å³": 11.9}, "atoms_in_ωB97X-D3(BJ)_Å": "Sn 0.000 0.000 0.000; Cl 0.173 -2.092 1.047; N 1.825 0.284 -0.851; H 1.992 -0.257 -1.691; H 2.036 1.256 -1.048; N -0.071 1.297 1.563; H -0.403 0.850 2.411; H -0.632 2.126 1.407", "run_times": ["ωB97X-D3(BJ) relaxations of a neutral species, with its vibrations, and its single points in four functionals and with spin–orbit coupling, and its ions at that structure, its Hartree–Fock orbitals and its dipole in small fields, in PySCF (8 atoms): 860 s on 4 vCPUs (AMD EPYC).", "ωB97X-D3(BJ) single points of a neutral and its cation, with the neutral's Hartree–Fock orbitals and G0W0 levels, in PySCF (8 atoms): 49 s on 4 vCPUs (Intel Xeon)."]}